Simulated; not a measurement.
{"formula": "La8Au2Zn", "space_group": "C2/m", "property": "plasma frequency and Fermi velocity", "method": {"name": "r²SCAN", "program": "The DFT code and BoltzTraP2 26.3.1", "known_error": "In our tests on 28 metals, its plasma frequencies missed the measured ones by 13% in the median and were mostly too high, most of all in the magnets Fe and FeSn, at 1.7 and 2.6 times the measured."}, "notes": ["BoltzTraP2 interpolated the bands from 1352 irreducible k-points. The sums over the Fermi surface are at 300 K, without spin–orbit coupling. The plasma frequency is Drude's, unscreened. All electrons are taken to have one mean free path λ, which isn't calculated. Correlations that make electrons heavier are left out."], "structure": {"cell": {"a": 19.215, "b": 5.275, "c": 7.184, "beta": 109.48}, "sites": [["La", "4i", 0.0868, 0, 0.4719], ["La", "4i", 0.171, 0, 0.0046], ["La", "4i", 0.3024, 0, 0.6587], ["La", "4i", 0.4801, 0, 0.222], ["Au", "4i", 0.3288, 0, 0.2625], ["Zn", "2a", 0, 0, 0]], "relaxed_in": "r²SCAN", "starting_structure": "a calculated one from the Alexandria database"}, "values": {"plasma_frequency_eV": 2.51, "rms_fermi_velocity_1e5_m_per_s": 2.7, "resistivity_times_mean_free_path_1e-16_ohm_m2": 22.8, "lowest_plasma_frequency_eV": 2.21, "highest_plasma_frequency_eV": 2.71, "resistivity_times_mean_free_path_along_best_axis_1e-16_ohm_m2": 20.1, "resistivity_times_mean_free_path_along_worst_axis_1e-16_ohm_m2": 27.3}, "ground_state": {"method": "r²SCAN", "program": "dft", "energy_above_hull_meV_per_atom": 12, "magnetic_order": "none"}, "notes_on_the_results": {"notes": ["The plasma frequency is 2.71 eV at 3° from c, 2.57 along b and 2.21 at 3° from the normal to the bc plane, with a root mean square of 2.51. On their own k-mesh, these sums have 1.03 states per eV and atom at the Fermi level.", "The resistivity times λ is 20.1 × 10⁻¹⁶ Ω m² at 6° from c, 22.1 along b and 27.3 at 6° from the normal to the bc plane, with a harmonic mean of 22.8."]}, "run_times": {"this_property": ["r²SCAN single point with band energies, 7 runs (11 atoms, 144 k-points): from 15 s (bands at 70 k-points) to 81 s (bands at 1,352 k-points) on 16 vCPUs, summing to 5.2 min.", "BoltzTraP2, band interpolation and Boltzmann transport, 4 runs (11 atoms, 9 bands): from 4 s (70 irreducible k-points) to 11 s (1,352 irreducible k-points) on 4 vCPUs (AMD EPYC), summing to 23 s.", "Together these used 85 vCPU-minutes."]}}